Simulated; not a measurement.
{"formula": "RbBrO3", "space_group": "R3m", "property": "piezoelectric response", "method": {"name": "r²SCAN, from the Berry phases and stresses of strained cells, the Born charges and the vibrations at Γ, at 0 K", "program": "dft", "known_error": "In our tests of r²SCAN on three crystals like wurtzite, d₃₃ was 2 to 20% from the measured one, and a soft crystal's coefficients, or those whose electrons' and atoms' parts largely cancel, can be much further off."}, "notes": ["The coefficients are the independent ones of one domain, in Voigt's notation, with x along a and y in the plane of a and b. e is for a held strain, and d for a free crystal. Both change sign in the inverted crystal.", "The remaining notes are on the crystal's structure and ground state.", "The gap in r²SCAN is typically 20 to 30% too narrow, by our tests."], "caution": "Some of these results are doubtful; see the notes after them.", "structure": {"cell": {"a": 6.204, "c": 8.099}, "sites": [["Rb", "3a", 0, 0, 0], ["Br", "3a", 0, 0, 0.4731], ["O", "9b", 0.1409, 0.8591, 0.3877]], "relaxed_in": "r²SCAN", "starting_structure": "a calculated one from the Materials Project"}, "values": {"largest_longitudinal_e_C_per_m2": 0.6, "largest_longitudinal_d_pC_per_N": 24.1, "largest_shear_d_pC_per_N": 23.1, "size_of_hydrostatic_d_pC_per_N": 18.6, "largest_longitudinal_g_mV_m_per_N": 390, "largest_thickness_coupling_k2_percent": 20.9, "largest_shear_thickness_coupling_k2_percent": 10.6, "largest_clamped_film_e31f_C_per_m2": 0.16, "largest_harvesting_figure_GPa": 0.45, "e_C_per_m2": {"e15": -0.3, "e22": 0.09, "e31": -0.19, "e33": -0.6}, "d_pC_per_N": {"d15": -20.2, "d22": 3.7, "d31": 2.7, "d33": -24.1}, "elastic_constants_GPa": {"C11": 45.8, "C12": 13.9, "C13": 14.7, "C33": 28.3, "C44": 15.5, "C14": -1.5}}, "ground_state": {"method": "r²SCAN", "program": "dft", "energy_above_hull_meV_per_atom": 134, "magnetic_order": "none"}, "notes_on_the_results": {"notes": ["The longitudinal e is largest in size along c, at −0.60 C/m². Of that, −0.07 comes from the electrons with the atoms held, and −0.53 from the atoms' shifts.", "A plate's most nearly longitudinal thickness vibration has a coupling k² of up to 20.9%, with the plate's normal along c. Along it, the static permittivity with the cell held is 5.4, and the stiffness against stretching is 28 GPa. A shear thickness vibration's k² is up to 10.6%, with the normal along (x, y, z) = (0.00, 0.98, 0.19). Its motion is along (x, y, z) = (0.00, −0.24, 0.97), with an e of 0.30 C/m² in size and a stiffness at zero field of 14.4 GPa. The static permittivity along that normal is 6.1.", "In a film that its substrate holds in the plane, the transverse coefficient e₃₁,f, which is the charge on its faces for a stretch in the plane, is up to 0.16 C/m² in size, with the film's normal along (x, y, z) = (0.00, −0.91, 0.42). With that normal, e₃₁,f is +0.16 C/m² for a stretch along (x, y, z) = (1.00, 0.00, 0.00), against 0.00 for one across that. Of the +0.16, −0.31 comes from the electrons with the atoms held, and +0.47 from the atoms' shifts, to which the vibration at 770 cm⁻¹ (80% O and 20% Br, by kinetic energy) gives +0.54. The harvesting figure e₃₁,f²/ε is up to 0.45 GPa, with the normal along (x, y, z) = (0.00, −0.91, 0.42), where the film's relative permittivity is 6.8.", "In size, the largest longitudinal d is 24.1 pC/N, along c. The largest voltage coefficient g of a plate with electrodes on its faces, which is d over the free crystal's permittivity, both along its normal, is 390 mV m/N, along c. The largest shear coefficient of any cut is 23.1 pC/N in size, with the field along (x, y, z) = (0.00, 0.87, 0.49), and the shear in a plane that contains the field. The hydrostatic coefficient, which is the polarisation that an equal pressure on all sides gives, is 18.6 pC/N in size. For a field along the polar axis, in whichever sense gives the larger result, the least of the three principal strain coefficients is −2.7 pC/N.", "Without the outer atoms of its molecular groups or complex anions, the crystal is within 0.2 Å of having an inversion centre. So the effect rests on the orientation that those have here.", "The remaining notes are on the crystal's structure and ground state.", "Learned potentials relaxed some other structures of this formula and put them higher, and DFT didn't calculate them, so one may still be lower."]}, "run_times": {"this_property": ["r²SCAN DFPT Γ-point phonons, permittivity and Born charges with their ground state (5 atoms, 108 k-points, further k-points of its own for the field's response): 31 s on 4 vCPUs (Intel Xeon).", "r²SCAN single point with Berry-phase polarisation, 5 runs (5 atoms, 6×6×6 k-mesh): 4 to 12 s each on 4 vCPUs, summing to 31 s.", "Together these used 4.1 vCPU-minutes."]}}